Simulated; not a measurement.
{"formula": "NiWO4", "space_group": "P2/c", "property": "core-level binding energy in X-ray photoemission", "of": {"line": "Ni 2p3/2"}, "method": {"name": "r²SCAN+U (U = 2.4 eV on Ni and 3 eV on W) without the valence electrons' spin–orbit coupling, with a core electron taken out of one atom in a supercell of 96 atoms, and the valence electrons relaxed (ΔSCF)", "program": "dft", "known_error": "We have set no line with a U against a measurement. Without one, r²SCAN's own energies in crystals with a gap were usually too high, by up to 1.3 eV for a 1s line and 3.8 for others."}, "notes": ["Counted from the valence band's top, an energy tells as much of that top as of the atom's charge, and a spectrum that is counted from the Fermi level would lie higher.", "Whether the hole leaves its atom in the same spin state wasn't checked.", "The energies are the calculation's own, with no measured line to set their scale. In the supercell, the DFT code's search for a lower state of the electrons was off. Satellites, vibrations and surfaces are left out.", "The remaining notes are on the crystal's structure and ground state.", "In our tests on oxides of divalent Mn or Ni, the gap in r²SCAN with a U was mostly too narrow, by up to 1.8 eV.", "r²SCAN+U can choose the wrong magnetic order, or give one to a crystal that really has none."], "caution": "Some of these results are doubtful; see the notes after them.", "structure": {"cell": {"a": 4.611, "b": 5.674, "c": 4.918, "beta": 89.97}, "sites": [["Ni", "2e", 0, 0.158, 0.25], ["W", "2f", 0.5, 0.6799, 0.25], ["O", "4g", 0.2421, 0.1227, 0.5967], ["O", "4g", 0.2809, 0.392, 0.068]], "relaxed_in": "r²SCAN+U (U = 2.4 eV on Ni and 3 eV on W)", "starting_structure": "a measured one from the Crystallography Open Database"}, "values": {"binding_energy_from_the_valence_band_top_eV": 856.19, "counted_from": "the valence band's top"}, "ground_state": {"method": "r²SCAN+U", "program": "dft", "energy_above_hull_meV_per_atom": 0, "magnetic_order": "antiferromagnetic"}, "notes_on_the_results": {"notes": ["The same calculation in plain r²SCAN gives 856.23 eV.", "The spins were started in the crystal's antiferromagnetic order. The calculated moment on Ni, if it is real, would split the line into a multiplet. The hole's spin is lined up with it in the cheaper way, and only that one energy is given.", "The hole leaves the supercell charged. The DFT code adds 0.38 eV for its periodic images, with the electrons' permittivity of 5.2 to 5.8 that it gives in PBEsol+U."]}, "run_times": {"this_property": ["r²SCAN+U single point (24 atoms, 16 k-points, spin-polarised): 10 s on 4 vCPUs (AMD EPYC).", "PBEsol+U DFPT permittivity and Born charges with their ground state (24 atoms, 36 k-points, 144-point k-mesh for the field's response in a reduced basis, spin-polarised): 3.7 min on 16 vCPUs (AMD EPYC).", "pydefect, image-charge correction: 2 s on 4 vCPUs (AMD EPYC).", "r²SCAN+U ΔSCF core-level binding energy from a ground state and a core-hole run (96 atoms, 4 k-points, spin-polarised): 3.8 min on 16 vCPUs (AMD EPYC).", "r²SCAN single point (24 atoms, 16 k-points, spin-polarised): 9 s on 4 vCPUs (AMD EPYC).", "r²SCAN ΔSCF core-level binding energy from a ground state and a core-hole run (96 atoms, 4 k-points, spin-polarised): 3.2 min on 16 vCPUs (AMD EPYC).", "Together these used 2.9 vCPU-hours."]}}